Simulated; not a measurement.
{"formula": "Ag3SiI2F6", "space_group": "C2/m", "property": "relaxed structure and formation energy", "method": {"name": "r²SCAN", "program": "dft", "known_error": "On oxides and halides in our tests, it missed measured formation enthalpies by 0.07 eV per atom and volumes by 1% on average. Its competing phases and elements may have used any of our builds. Put on one zero, their energies agreed within 0.13 meV per atom in nine of ten, but about one magnetic run in fifty ended in another state."}, "notes": ["A learned potential took the relaxation's first steps, and DFT finished it. No distortion of lower symmetry was looked for, except any that an order of spins or orbitals brings, so the crystal may be unstable against one.", "The values with spin–orbit coupling rest on a further run, with no atom moved. All the others leave it out.", "The hull is built from a list of measured and predicted phases of these elements, in the same method. Most of those were relaxed by a learned potential and then loosely by DFT, which in a few left the potential's cell as it was.", "In our tests the cohesive energies of 22 transition metals missed by 0.4 eV per atom on average, and a compound carries its elements' errors in proportion.", "The states at the Fermi level are averaged over about 0.1 eV.", "A label such as Ag1 counts that element's sites, in the structure's order.", "Our list of phases has no other structure of this formula, so none was compared."], "caution": "Some of these results are doubtful; see the notes after them.", "structure": {"cell": {"a": 12.491, "b": 6.322, "c": 5.596, "beta": 89.08}, "sites": [["Ag", "2a", 0, 0, 0], ["Ag", "4f", 0.25, 0.25, 0.5], ["Si", "2d", 0, 0.5, 0.5], ["I", "4i", 0.2086, 0, 0.1078], ["F", "4i", 0.3904, 0, 0.6839], ["F", "8j", 0.0584, 0.3086, 0.6679]], "relaxed_in": "r²SCAN", "before_relaxation": {"source": "a calculated one from the Alexandria database", "space_group": "C2/m", "cell": {"a": 12.665, "b": 6.424, "c": 5.713, "beta": 90.31}, "sites": [["Ag", "2a", 0, 0, 0], ["Ag", "4f", 0.25, 0.25, 0.5], ["Si", "2d", 0, 0.5, 0.5], ["I", "4i", 0.2079, 0, 0.1129], ["F", "4i", 0.3927, 0, 0.6852], ["F", "8j", 0.0604, 0.3091, 0.6658]]}}, "values": {"formation_energy_eV_per_atom": -1.865, "energy_above_hull_meV_per_atom": 36, "cohesive_energy_eV_per_atom": 3.62, "band_gap_eV": 0.0, "states_at_fermi_level_per_eV_per_atom": 0.38, "unenhanced_sommerfeld_coefficient_mJ_per_K2_per_mol_of_atoms": 0.9, "density_g_per_cm3": 5.41, "volume_Å3_per_atom": 18.41, "magnetic_order": "none", "formation_energy_with_spin_orbit_eV_per_atom": -1.863, "band_gap_with_spin_orbit_eV": 0.0, "states_at_fermi_level_with_spin_orbit_per_eV_per_atom": 0.39, "dimensions_of_bonding": 3, "is_polar": false, "nearest_neighbours_Å": {"Si–F": 1.7, "Ag–F": 2.58, "Ag–I": 2.68}, "neighbours": {"Ag1": "2 I at 2.68 Å and 4 F at 2.78 Å", "Ag2": "4 F (2 at 2.58 and 2 at 2.59 Å), 2 I at 2.76 Å and 2 Ag at 3.16 Å", "Si": "6 F at 1.70 Å [SiF₆ octahedron]", "I": "3 Ag (1 at 2.68 and 2 at 2.76 Å)", "F1": "1 Si at 1.70 Å and 2 Ag at 2.59 Å", "F2": "1 Si at 1.70 Å and 2 Ag at 2.58 and 2.78 Å"}, "shortest_distances_of_other_pairs_Å": {"Ag–Si": 3.5}, "lowest_mixture_of_other_formulas": [{"formula": "Ag2SiF6", "space_group": "C2/m", "share_of_atoms": 0.438, "formation_energy_eV_per_atom": -2.465, "structure_is_from": "Alexandria"}, {"formula": "AgI", "space_group": "P6_3mc", "share_of_atoms": 0.306, "formation_energy_eV_per_atom": -0.311, "structure_is_from": "the Materials Project"}, {"formula": "SiF4", "space_group": "I-43m", "share_of_atoms": 0.174, "formation_energy_eV_per_atom": -3.381, "structure_is_from": "the Materials Project"}, {"formula": "IF5", "space_group": "C2/c", "share_of_atoms": 0.083, "formation_energy_eV_per_atom": -1.686, "structure_is_from": "the Materials Project"}], "energy_above_that_mixture_meV_per_atom": 36}, "notes_on_the_results": {"notes": ["Through its 2 I and 4 F, Ag1 shares corners with 8 Ag (Ag–F/I–Ag 112°) and 4 Si. Through its 2 I and 4 F, Ag2 shares edges with 2 Ag and 2 Si, and corners with 4 Ag (Ag–F/I–Ag 112°). Through its 6 F, Si shares edges with 4 Ag, and corners with 4 Ag.", "The formation energy is relative to fcc Ag, diamond Si, solid I₂ and F₂ molecules.", "No lower state came from starting with parallel or opposed spins.", "Its Fermi level lies about 0.6 eV below a gap of about 2.3 eV, with 1 hole between them for every 12 atoms.", "By the formula's charges, there are holes on its Ag or its anions, which r²SCAN may spread too far. So the real crystal may have moments or a gap, as most other salts with such holes do in our calculations."]}, "run_times": {"relaxation_and_ground_state": ["The learned potential PET-MAD, first guess at the structure, which DFT may not use (12 atoms): 12 s on 4 vCPUs (AMD EPYC).", "r²SCAN single point, 6 runs (12 atoms): from 15 s (128 k-points, light settings) to 34 s (90 k-points, spin-polarised, light settings) on 4 vCPUs (Intel Xeon), summing to 2.6 min.", "r²SCAN single point, 4 runs (spin-polarised, light settings): from 6 s (24 atoms, 45 k-points) to 21 s (24 atoms, 64 k-points) on 16 vCPUs, summing to 54 s.", "r²SCAN relaxation, 2 runs (12 atoms): 7 s (384 k-points, 2 steps) and 19 s (160 k-points, 9 steps) on 16 vCPUs.", "r²SCAN single point with band energies (12 atoms, 243 k-points, bands at 300 k-points): 8 s on 16 vCPUs (AMD EPYC).", "r²SCAN single point with density of states (12 atoms, 90 k-points, 720-point k-mesh for the density of states): 12 s on 16 vCPUs (Intel Xeon).", "r²SCAN+SOC single point with density of states (12 atoms, 90 k-points, 720-point k-mesh for the density of states): 2.0 min on 16 vCPUs (Intel Xeon).", "Together these used 69 vCPU-minutes."]}}